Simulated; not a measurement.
{"formula": "AcCdSbO", "space_group": "P4/nmm", "property": "electric field gradients and quadrupole couplings", "method": {"name": "r²SCAN", "program": "dft", "known_error": "In our tests on 74 crystals, 83 quadrupole couplings of various elements lay typically 10% from the measured ones, and within 25% four times in five, though small ones can be far off."}, "notes": ["The gradients are for atoms at rest. Vzz is the tensor's principal value of largest size. A coupling is the size of eQVzz/h, for the isotope's tabulated quadrupole moment Q (Stone, IAEA, INDC(NDS)-0833, 2021).", "Spin–orbit coupling is left out, which can move the gradients at and beside Sb. In our tests it moved some heavy elements' by next to nothing, and Bi's in Bi₂Se₃ by over half.", "We haven't compared a gradient at Ac with measurement, so the known error doesn't cover it.", "The remaining notes are on the crystal's structure and ground state.", "With spin–orbit coupling a gap in r²SCAN is usually too narrow, so it needn't be nearer the real one than the gap without."], "caution": "The crystal's structure or ground state is in some doubt; see the notes after the results.", "values": {"sites": {"Ac": {"Vzz_1e21_V_per_m2": 30.1, "asymmetry": 0.0}, "Cd": {"Vzz_1e21_V_per_m2": -2.53, "asymmetry": 0.0}, "Sb": {"Vzz_1e21_V_per_m2": 7.86, "asymmetry": 0.0, "Vzz_axis": "along c", "isotope": "121Sb", "quadrupole_coupling_size_MHz": 103, "highest_NQR_line_MHz": 31.0}, "O": {"Vzz_1e21_V_per_m2": -0.21, "asymmetry": 0.0, "isotope": "17O", "quadrupole_coupling_size_MHz": 0.129, "highest_NQR_line_MHz": 0.039}}}, "structure": {"origin_choice": 2, "cell": {"a": 4.443, "c": 9.967}, "sites": [["Ac", "2c", 0.25, 0.25, 0.3816], ["Cd", "2a", 0.75, 0.25, 0], ["Sb", "2c", 0.25, 0.25, 0.8108], ["O", "2b", 0.75, 0.25, 0.5]], "relaxed_in": "r²SCAN", "starting_structure": "a calculated one from the Alexandria database"}, "ground_state": {"method": "r²SCAN", "program": "dft", "energy_above_hull_meV_per_atom": 0, "magnetic_order": "none"}, "notes_on_the_results": {"notes": ["By Löwdin's projections, Sb's p orbital along the axis of Vzz holds 1.41 electrons, and the two across it 1.45 each on average. These counts move charge from anions to cations, so they compare only between sites with like neighbours, and to about 0.03 electron. In our tests an imbalance of under 0.2 electron followed the gradient poorly.", "The remaining notes are on the crystal's structure and ground state.", "Without spin–orbit coupling, a narrow gap in r²SCAN of a compound of Sb, Te, Hg or Tl can be too wide as well as too narrow."]}, "run_times": {"this_property": ["r²SCAN single point with electric field gradients (8 atoms, 196 k-points): 17 s on 4 vCPUs (Intel Xeon).", "r²SCAN single point (8 atoms, 196 k-points): 23 s on 4 vCPUs (Intel Xeon).", "Together these used 2.7 vCPU-minutes."]}}